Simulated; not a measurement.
{"formula": "NaHoSe2", "space_group": "R-3m", "property": "Seebeck coefficient against doping and temperature", "of": {"carriers": "electrons"}, "method": {"name": "Boltzmann equation at a constant relaxation time, on r²SCAN's bands with spin–orbit coupling and without rVV10", "program": "VASP 6.6.1 and BoltzTraP2 26.3.1", "known_error": "In our only tests with gaps over 1 eV in r²SCAN, on three oxides and TiCoSb, whose gaps reach 2.2 eV, it fell short of all 14 measured coefficients, typically by a third."}, "notes": ["The bands are VASP's, with its own PAW files, since our DFT code can't give spin–orbit coupling with the PAW files that we made to hold 4f in the core. So their gap without the coupling can differ from the ground state's.", "BoltzTraP2 interpolated the bands from 232 k-points that symmetry leaves distinct, and misses further points near the edges by about 1 meV.", "Each mass is that of one parabolic band with as many electrons and the same conductivity or Seebeck coefficient.", "The values without an axis are for grains of all orientations side by side.", "While one sign of carrier conducts, the coefficient depends on how the relaxation time changes with energy, and not on its length. The second set of values has scattering in proportion to the density of states, which in doped crystals missed measurements by more, nearly always falling short, and sometimes had the wrong sign.", "The highest power factor is sought among the dopings of 10¹⁷ to 10²¹ per cm³ that give the coefficient the carriers' own sign, and leave the Fermi level within 0.5 eV of the gap.", "Doping only moves the Fermi level in the static crystal's bands, which is crude at 10²¹ per cm³. Phonon drag and polarons are left out, and whether the crystal can be so doped or so heated isn't calculated.", "The remaining notes are on the crystal's structure and ground state.", "Ho is calculated as trivalent, with its 4f electrons held in the core, so their moment and levels are left out. Its PAW file is pslibrary's, regenerated with an added f projector that was set by agreement with VASP.", "The gap in r²SCAN+rVV10 is usually too narrow, but the 4f levels that are left out, above all Pr's and Tb's, can really lie inside a wide gap, and make the real one narrower still."], "structure": {"cell": {"a": 4.085, "c": 20.578}, "sites": [["Na", "3a", 0, 0, 0], ["Ho", "3b", 0, 0, 0.5], ["Se", "6c", 0, 0, 0.2439]], "relaxed_in": "r²SCAN+rVV10", "starting_structure": "a calculated one from the Materials Project"}, "values": {"net_doping_per_cm3": [1e+18, 1e+19, 1e+20, 1e+21], "seebeck_coefficient_microvolt_per_K": {"300 K": [-527, -330, -149, -41], "600 K": [-619, -421, -229, -81], "900 K": [-674, -476, -282, -116]}, "seebeck_coefficient_with_scattering_by_density_of_states_microvolt_per_K": {"300 K": [-476, -281, -110, -20], "600 K": [-567, -369, -181, -43], "900 K": [-619, -421, -228, -68]}, "seebeck_coefficient_by_axis_microvolt_per_K": {"a": {"300 K": [-528, -331, -150, -43], "600 K": [-621, -423, -232, -85], "900 K": [-678, -480, -286, -122]}, "c": {"300 K": [-524, -328, -146, -35], "600 K": [-612, -414, -222, -66], "900 K": [-660, -462, -267, -92]}}, "conductivity_over_relaxation_time_1e18_per_ohm_m_s": {"300 K": [0.057, 0.57, 5.6, 49], "600 K": [0.054, 0.54, 5.3, 48], "900 K": [0.052, 0.52, 5.1, 47]}, "conductivity_over_relaxation_time_by_axis_1e18_per_ohm_m_s": {"a": {"300 K": [0.065, 0.64, 6.3, 58], "600 K": [0.062, 0.62, 6.1, 57], "900 K": [0.06, 0.6, 6.0, 56]}, "c": {"300 K": [0.042, 0.42, 4.0, 32], "600 K": [0.038, 0.38, 3.7, 30], "900 K": [0.035, 0.35, 3.4, 28]}}, "fermi_level_above_the_conduction_band_bottom_eV": {"300 K": [-0.09, -0.03, 0.05, 0.26], "600 K": [-0.24, -0.12, 0.01, 0.25], "900 K": [-0.41, -0.24, -0.04, 0.23]}, "conductivity_mass_in_electron_masses": {"300 K": [0.49, 0.5, 0.51, 0.58], "600 K": [0.52, 0.52, 0.53, 0.59], "900 K": [0.55, 0.55, 0.55, 0.6]}, "seebeck_mass_in_electron_masses": {"300 K": [1.3, 1.3, 1.3, 1.4], "600 K": [1.3, 1.3, 1.3, 1.4], "900 K": [1.4, 1.4, 1.4, 1.4]}, "highest_power_factor_over_relaxation_time_1e10_W_per_m_K2_s": {"300 K": 13, "600 K": 34, "900 K": 63}, "doping_at_that_power_factor_per_cm3": {"300 K": 1e+20, "600 K": 4e+20, "900 K": 8e+20}, "seebeck_coefficient_at_that_power_factor_microvolt_per_K": {"300 K": -132, "600 K": -135, "900 K": -131}, "gap_of_these_bands_eV": 2.08}, "ground_state": {"method": "r²SCAN+rVV10", "program": "our DFT code", "energy_above_hull_meV_per_atom": 0, "magnetic_order_without_4f_moments": "none"}, "notes_on_the_results": {"notes": ["The bands have a gap of 2.08 eV, against a gap of 2.24 eV without spin–orbit coupling. The 4f electrons of Ho are held in the core. That leaves out their moments, which would scatter the carriers, and their levels, which may lie in the gap and trap them.", "Within 0.3 eV of their bottom, the conduction bands have minima at the zone-boundary point k = (0, 0.5, 1) (3 valleys). Here k is in the reciprocal axes of the conventional cell. Valleys with a barrier of under 15 meV between them count as one."]}, "run_times": {"this_property": ["VASP, r²SCAN single point, 2 runs (4 atoms): 31 s (49 k-points, light settings) and 62 s (242 k-points) on 4 vCPUs (AMD EPYC).", "VASP, r²SCAN single point with band energies (4 atoms, 108 k-points, bands at 78 k-points): 2.4 min on 4 vCPUs (AMD EPYC).", "VASP, r²SCAN+SOC single point with band energies, 3 runs (4 atoms, 108 k-points): from 4.1 min (bands at 50 k-points) to 6.8 min (bands at 101 k-points) on 16 vCPUs (AMD EPYC), summing to 16 min.", "BoltzTraP2, band interpolation and Boltzmann transport (4 atoms, 4 bands, 232 irreducible k-points): 5 s on 4 vCPUs (Intel Xeon).", "BoltzTraP2, band interpolation and search for valleys (4 atoms, 4 bands, 232 irreducible k-points): 3 s on 4 vCPUs (Intel Xeon).", "Together these used 4.6 vCPU-hours."]}}